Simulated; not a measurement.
{"formula": "Re2NS2Cl11", "space_group": "C2/c", "property": "magnetic ordering temperature, exchange couplings and magnons", "method": {"name": "r²SCAN+rVV10 fit to collinear orders' energies, with a classical Monte Carlo", "program": "The DFT code and UppASD 6.0.2", "known_error": "On insulators in our tests, it came within a quarter of the measured ordering temperature for 8 of 17, and was mostly too high."}, "notes": ["The couplings are from the energies of collinear orders, with the relaxed crystal held. 13 runs were made, in cells of up to 64 atoms. The k-meshes have 6 to 12 points.", "The Curie–Weiss temperature is much rougher than an ordering temperature, and can have the wrong sign where couplings compete.", "A coupling's neighbours are the number of such pairs that an atom of its first site has, on average.", "With the same couplings, quantum spins S would have mean-field and Curie–Weiss temperatures (S + 1)/S times as large as these classical ones.", "The values leave out spin–orbit coupling.", "The remaining notes are on the crystal's structure and ground state.", "Without a U, the gap in r²SCAN+rVV10 of a compound with moments on an open d shell can be several times too narrow.", "The magnetic orders were compared without spin–orbit coupling, which is strong on Re, and can change which is lowest.", "r²SCAN+rVV10 can choose the wrong magnetic order, or give one to a crystal that really has none."], "values": {"neel_temperature_K": null, "mean_field_temperature_K": null, "curie_weiss_temperature_K": -286, "model_keeps_the_order": true, "magnon_bandwidth_meV": null, "mean_spins_with_what_they_induce_μB": {"Re": 2.0}, "chief_couplings": [{"pair": "Re–Re", "distance_Å": 2.68, "neighbours": 1, "spins": "opposed", "J_meV": -73.6}, {"pair": "Re–Re", "distance_Å": 6.5, "neighbours": 1, "spins": "opposed", "J_meV": -0.6}, {"pair": "Re–Re", "distance_Å": 6.66, "neighbours": 1, "spins": "opposed", "J_meV": -0.33}, {"pair": "Re–Re", "distance_Å": 7.13, "neighbours": 1, "spins": "opposed", "J_meV": -0.35}, {"pair": "Re–Re", "distance_Å": 7.13, "neighbours": 2, "spins": "parallel", "J_meV": 0.14}, {"pair": "Re–Re", "distance_Å": 7.18, "neighbours": 2, "spins": "opposed", "J_meV": 0.14}, {"pair": "Re–Re", "distance_Å": 7.2, "neighbours": 2, "spins": "parallel", "J_meV": 0.15}]}, "structure": {"cell": {"a": 11.814, "b": 12.625, "c": 11.364, "beta": 107.19}, "sites": [["Re", "8f", 0.0993, 0.1749, 0.2161], ["N", "4e", 0, 0.7072, 0.25], ["S", "8f", 0.0782, 0.326, 0.8791], ["Cl", "4e", 0, 0.0147, 0.25], ["Cl", "8f", 0.0864, 0.2513, 0.4086], ["Cl", "8f", 0.085, 0.4847, 0.8957], ["Cl", "8f", 0.1182, 0.1015, 0.0377], ["Cl", "8f", 0.1926, 0.3282, 0.1851], ["Cl", "8f", 0.226, 0.4004, 0.6699]], "relaxed_in": "r²SCAN+rVV10", "starting_structure": "a measured one from the Crystallography Open Database"}, "ground_state": {"method": "r²SCAN+rVV10", "program": "dft", "energy_above_hull_meV_per_atom": 50, "magnetic_order": "antiferromagnetic"}, "notes_on_the_results": {"notes": ["They are fitted to E = −Σ J e·e over pairs of unit vectors, so a positive J favours parallel spins. There are 7 couplings, out to 7.2 Å, which take in those of longer bonds. The fit misses the energies by 0.13 meV per spin, where those energies span 75 meV per spin.", "All of one atom's couplings add up to: Re +75.2 meV. In such a sum each counts as positive where it favours this order. In the model, parallel spins lie 75 meV per spin above this order, with the structure held.", "In the model this order is stable against every small turn, so no spiral, canting or other order lies lower.", "In a classical Monte Carlo (UppASD) it is disordered even at a twenty-fifth of the 291 K of mean field, so no ordering temperature or magnons are given. Its couplings of over a twentieth of the strongest join the spins only into small groups."]}, "run_times": {"this_property": ["r²SCAN+rVV10 single point, 13 runs (spin-polarised): from 11 s (32 atoms, 12 k-points) to 52 s (64 atoms, 8 k-points) on 16 vCPUs, summing to 6.2 min.", "UppASD, classical Heisenberg Monte Carlo temperature scan with the model's ground state and spin waves (4 spins and 20 couplings per cell, supercells of some thousands of spins): 9 s on 16 vCPUs (AMD EPYC).", "Together these used 1.7 vCPU-hours."]}}